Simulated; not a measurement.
{"formula": "CsGaGeO4", "space_group": "P6_3", "property": "electric field gradients and quadrupole couplings", "method": {"name": "r²SCAN", "program": "dft", "known_error": "In our tests on 74 crystals, 83 quadrupole couplings of various elements lay typically 10% from the measured ones, and within 25% four times in five, though small ones can be far off."}, "notes": ["The gradients are for atoms at rest. Vzz is the tensor's principal value of largest size. A coupling is the size of eQVzz/h, for the isotope's tabulated quadrupole moment Q (Stone, IAEA, INDC(NDS)-0833, 2021). A site's number counts its element's sites in the structure's order.", "The remaining notes are on the crystal's structure and ground state.", "The gap in r²SCAN is typically 20 to 30% too narrow, by our tests."], "structure": {"cell": {"a": 5.508, "c": 9.316}, "sites": [["Cs", "2a", 0, 0, 0], ["Ga", "2b", "1/3", "2/3", 0.1901], ["Ge", "2b", "1/3", "2/3", 0.8064], ["O", "2b", "1/3", "2/3", 0.9934], ["O", "6c", 0.01, 0.6168, 0.7478]], "relaxed_in": "r²SCAN", "starting_structure": "a calculated one, made by putting other elements into a structure from the Materials Project or the Crystallography Open Database and relaxing it with the learned potential PET-OMat"}, "values": {"sites": {"Cs": {"Vzz_1e21_V_per_m2": -3.76, "asymmetry": 0.0, "isotope": "133Cs", "quadrupole_coupling_size_MHz": 0.312, "highest_NQR_line_MHz": 0.067}, "Ga": {"Vzz_1e21_V_per_m2": 1.63, "asymmetry": 0.0, "Vzz_axis": "along c (towards a neighbouring O)", "isotope": "69Ga", "quadrupole_coupling_size_MHz": 6.74, "highest_NQR_line_MHz": 3.37}, "Ge": {"Vzz_1e21_V_per_m2": 0.88, "asymmetry": 0.0, "isotope": "73Ge", "quadrupole_coupling_size_MHz": 4.17, "highest_NQR_line_MHz": 0.695}, "O1": {"Vzz_1e21_V_per_m2": 13.1, "asymmetry": 0.0, "isotope": "17O", "quadrupole_coupling_size_MHz": 8.14, "highest_NQR_line_MHz": 2.44}, "O2": {"Vzz_1e21_V_per_m2": 11.5, "asymmetry": 0.35, "isotope": "17O", "quadrupole_coupling_size_MHz": 7.15, "highest_NQR_line_MHz": 2.09}}}, "ground_state": {"method": "r²SCAN", "program": "dft", "energy_above_hull_meV_per_atom": 16, "magnetic_order": "none"}, "notes_on_the_results": {"notes": ["By Löwdin's projections, Ga's p orbital along the axis of Vzz holds 0.42 electrons, and the two across it 0.42 each on average. These counts move charge from anions to cations, so they compare only between sites with like neighbours, and to about 0.03 electron. In our tests an imbalance of under 0.2 electron followed the gradient poorly."]}, "run_times": {"this_property": ["r²SCAN single point with electric field gradients (14 atoms, 196 k-points): 24 s on 4 vCPUs (Intel Xeon).", "r²SCAN single point (14 atoms, 196 k-points): 52 s on 4 vCPUs (Intel Xeon).", "Together these used 5.1 vCPU-minutes."]}}